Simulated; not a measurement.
{"fragment": "CF3C(O)CC(O)CF2O", "formula": "C5O3F5", "face": "Cu(111)", "about": "Part of a network of reactions for the thermal atomic layer deposition of Cu on itself. The slab was cut from the crystal at rev-vdW-DF2's lattice (a = 3.608 Å), and is 6.2 Å thick, with its lowest 50% of atoms held. In rev-vdW-DF2's tests of this slab with Cl, CO and an adatom, a finer k-mesh than the energies' moved an energy of adsorption by up to 0.02 eV (1.4%), a wider cell (where the site was the same) by 0.03 eV (2.2%), and more held layers by 0.04 eV (3.0%), where the percentages are of those energies' mean size.", "method": "Plane-wave PAW DFT. rev-vdW-DF2 made the structures and vibrations, from starts that learned potentials proposed, and r²SCAN+rVV10, optB88-vdW and RPBE are single points on those structures. optB88-vdW is close kin to rev-vdW-DF2, so their agreement shows little, and RPBE has no dispersion, so it binds large fragments too weakly. A star marks what is adsorbed. Each fragment is alone in its cell on a clean face, where a film that grows is crowded and rough. Energies are electronic, with no zero-point energy unless they say so. The slab is Cu100, with its lowest 50 atoms held, in a cell of 1.41 nm² by 25 Å, with a dipole correction. Its k-mesh is 2×2 shifted for structures and 3×3 shifted for energies, which are extrapolated from a Gaussian smearing of 0.2 eV. Each energy had a search for lower electronic states. rev-vdW-DF2's also tested for a magnet, and the other methods have spin only where it found one. Free molecules and solids were relaxed in rev-vdW-DF2 too, in cells and meshes of their own, and each method has one cutoff for them and the slab. Atoms count as bonded within 1.22 times the sum of their covalent radii plus 0.1 Å, and hollows of different stacking aren't told apart. Wavenumbers are with the slab held still, so by the reduced mass the stretch of a bond to one of its atoms is too low, by up to about half where that atom is much the lighter.", "search": "The learned potential PET-MAD relaxed 112 starts, which were made by docking it at random sites. It then tried 96 changes to the lowest. Another learned potential relaxed 144 more starts. DFT relaxed 4 of the proposed structures.", "known_errors": ["Against 9 binding energies of H, O and small molecules on Ru, Rh and Ir, derived from measurements, the mean absolute error was 0.33 eV (29% of the mean size) in rev-vdW-DF2, 0.49 (43%) in r²SCAN+rVV10, 0.33 (29%) in optB88-vdW and 0.29 (25%) in RPBE. In rev-vdW-DF2, all of them were too strong. RPBE's error is mostly that of NH₃ and two alkanes, which it binds too weakly or not at all. In rev-vdW-DF2, 7 differences between them of over 0.2 eV (0.61 on average) were 25% off, and 100% had the right sign. So rev-vdW-DF2 missed our pass mark (0.2 eV and 25%, with differences under 50% off and 85% right in sign). Trends between faces are barely tested. No measured case had a halogen, a precursor or a large ligand, or was on Mo or a compound.", "A random 75 early fragments were searched again, about three times as hard and from another seed. In rev-vdW-DF2 that found a state over 0.1 eV lower (3% of a mean formation energy) in 6 of them, by at most 0.8 eV. The larger ones among them had had about 50 to 65 starts on PET-MAD, where later ones have 112."], "first_starts_that_became_something_else_on_PET-MAD": {"CF3C(O)CC(O)CFO* + F*": 35}, "formation_energy_eV": {"reaction": "3 H2O(g) + 5 CH4(g) + 5 HF(g) → CF3C(O)CC(O)CF2O* + 15.5 H2(g)", "rev-vdW-DF2": 10.21, "r²SCAN+rVV10": 10.44, "optB88-vdW": 9.8, "RPBE": 13.46, "range": "3.66 eV, 33% of their mean size (0.64 eV without RPBE)", "signs": "agree"}, "in_rev-vdW-DF2": {"bonded": "O to 1 Cu (×2); C to 2 Cu; O to 2 Cu", "bonds_to_the_slab_Å": {"O1–Cu(s)": [1.98], "C3–Cu(s)": [2.06, 2.1], "O5–Cu(s)": [2.0], "O11–Cu(s)": [2.04, 2.06]}, "own_bonds_Å": {"O1–C2": 1.27, "C2–C3": 1.43, "C3–C4": 1.41, "C4–O5": 1.27, "C4–C6": 1.55, "C6–F7": 1.35, "C6–F8": 1.36, "C6–F9": 1.34, "C2–C10": 1.56, "C10–O11": 1.35, "C10–F12": 1.38, "C10–F13": 1.37}, "bader_charge_e": -1.67, "bader_charges_e": {"O1": -1.11, "C2": 0.8, "C3": -0.34, "C4": 0.83, "O5": -1.1, "C6": 1.77, "F7": -0.62, "F8": -0.62, "F9": -0.62, "C10": 1.69, "O11": -1.1, "F12": -0.63, "F13": -0.62}, "work_function_eV": {"clean": 5.04, "with_it": 5.85}, "d_band_centre_of_the_bonded_atoms_when_clean_eV": -2.45, "largest_move_of_a_slab_atom_Å": 0.17, "wavenumbers_cm-1": "32 45 57 64 90 98 127 142 160 165 190 251 280 292 326 408 422 454 492 500 505 553 578 609 692 702 709 772 842 1024 1043 1052 1084 1125 1133 1219 1322 1425 1454", "poses_and_their_eV_above_it_on_the_structures_mesh": [["O to 1 Cu (×2); C to 2 Cu; O to 2 Cu", 0.0], ["O to 1 Cu (×2); C to 1 Cu; C to 2 Cu; O to 2 Cu", 0.01], ["O to 1 Cu; C to 2 Cu; O to 2 Cu (×2)", 0.08], ["O to 2 Cu (×3); C to 1 Cu; C to 2 Cu", 0.09]], "structure_Å": "O1 0.00 0.00 1.89; C2 1.20 -0.32 2.17; C3 1.85 -1.51 1.72; C4 2.78 -2.25 2.48; O5 3.70 -2.98 2.00; C6 2.63 -2.39 4.01; F7 1.71 -1.54 4.53; F8 2.22 -3.65 4.30; F9 3.80 -2.18 4.64; C10 2.06 0.88 2.67; O11 2.28 1.72 1.63; F12 3.26 0.45 3.20; F13 1.41 1.53 3.68; Cu(s) -0.34 -0.48 0.00; Cu(s) 1.06 -2.68 0.17; Cu(s) 2.43 -0.58 -0.03; Cu(s) 3.75 -2.79 0.01; Cu(s) 1.03 1.79 0.02; Cu(s) 3.66 1.71 0.11"}, "run_times": ["a search for a fragment's poses with the learned potential PET-MAD (113 atoms): 1,327 s on 16 vCPUs (AMD EPYC).", "relaxations with a learned potential, and not DFT (113 atoms): 48 s on one shared H100.", "rev-vdW-DF2 relaxation of a slab, 5 runs (100 to 113 atoms): 52 to 640 s each on 16 vCPUs (AMD EPYC, Intel Xeon).", "rev-vdW-DF2 single point on a slab, with a search for lower electronic states, 3 runs (100 to 113 atoms): 39 to 812 s each on 16 vCPUs (AMD EPYC, Intel Xeon).", "r²SCAN+rVV10 single point on a slab, with a search for lower electronic states, 2 runs (100 to 113 atoms): 264 to 958 s each on 16 vCPUs (AMD EPYC, Intel Xeon).", "optB88-vdW single point on a slab, with a search for lower electronic states, 2 runs (100 to 113 atoms): 194 to 349 s each on 16 vCPUs (Intel Xeon).", "RPBE single point on a slab, with a search for lower electronic states, 2 runs (100 to 113 atoms): 118 to 261 s each on 16 vCPUs (Intel Xeon).", "a run of the DFT code that needed more memory (113 atoms): 524 s on 16 vCPUs (AMD EPYC).", "rev-vdW-DF2 single point on a slab, with a search for lower electronic states (113 atoms): 454 s on 32 vCPUs (AMD EPYC).", "rev-vdW-DF2 force constants of an adsorbate by finite differences in the DFT code, 3 runs (113 atoms): 1,048 to 1,123 s each on 16 vCPUs (AMD EPYC, Intel Xeon)."]}